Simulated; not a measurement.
{"formula": "HfTi3Sn2C2", "space_group": "P3m1", "property": "plasma frequency and Fermi velocity", "method": {"name": "r²SCAN", "program": "The DFT code and BoltzTraP2 26.3.1", "known_error": "In our tests on 28 metals, its plasma frequencies missed the measured ones by 13% in the median and were mostly too high, most of all in the magnets Fe and FeSn, at 1.7 and 2.6 times the measured."}, "notes": ["BoltzTraP2 interpolated the bands from 4197 irreducible k-points. The sums over the Fermi surface are at 300 K, without spin–orbit coupling. The plasma frequency is Drude's, unscreened. All electrons are taken to have one mean free path λ, which isn't calculated. Correlations that make electrons heavier are left out."], "structure": {"cell": {"a": 3.209, "c": 13.924}, "sites": [["Hf", "1a", 0, 0, 0], ["Ti", "1a", 0, 0, 0.3408], ["Ti", "1b", "1/3", "2/3", 0.4984], ["Ti", "1b", "1/3", "2/3", 0.8304], ["Sn", "1a", 0, 0, 0.6646], ["Sn", "1b", "1/3", "2/3", 0.1757], ["C", "1c", "2/3", "1/3", 0.4197], ["C", "1c", "2/3", "1/3", 0.9088]], "relaxed_in": "r²SCAN", "starting_structure": "a calculated one from the Open Quantum Materials Database"}, "values": {"plasma_frequency_eV": 4.6, "rms_fermi_velocity_1e5_m_per_s": 5.51, "resistivity_times_mean_free_path_1e-16_ohm_m2": 13.7, "lowest_plasma_frequency_eV": 3.05, "highest_plasma_frequency_eV": 5.21, "resistivity_times_mean_free_path_along_best_axis_1e-16_ohm_m2": 10.7, "resistivity_times_mean_free_path_along_worst_axis_1e-16_ohm_m2": 30.2}, "ground_state": {"method": "r²SCAN", "program": "dft", "energy_above_hull_meV_per_atom": 16, "magnetic_order": "none"}, "notes_on_the_results": {"notes": ["The plasma frequency is 5.21 eV in the ab plane and 3.05 along c, with a root mean square of 4.60. On their own k-mesh, these sums have 0.41 states per eV and atom at the Fermi level.", "The resistivity times λ is 10.7 × 10⁻¹⁶ Ω m² in the ab plane and 30.2 along c, with a harmonic mean of 13.7."]}, "run_times": {"this_property": ["r²SCAN single point with band energies (8 atoms, 432 k-points, bands at 100 k-points): 26 s on 4 vCPUs (AMD EPYC).", "r²SCAN single point with band energies, 9 runs (8 atoms, 432 k-points): from 12 s (bands at 198 k-points) to 44 s (bands at 2,099 k-points) on 16 vCPUs (AMD EPYC), summing to 3.4 min.", "BoltzTraP2, band interpolation and Boltzmann transport, 4 runs (8 atoms, 7 bands): from 7 s (550 irreducible k-points) to 15 s (1,286 irreducible k-points) on 4 vCPUs (AMD EPYC), summing to 38 s.", "BoltzTraP2, band interpolation and Boltzmann transport (8 atoms, 7 bands, 4,197 irreducible k-points): 77 s on 32 vCPUs (AMD EPYC).", "Together these used 99 vCPU-minutes."]}}